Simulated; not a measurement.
{"formula": "K6CrP4", "space_group": "P6_3mc", "property": "Bader charges", "method": {"name": "r²SCAN+rVV10, with Bader's analysis of the density", "program": "our DFT code", "known_error": "In our tests on over 100 crystals, our DFT code's and VASP's mean charges of an element differed by 0.01 e in the median, and by about 0.3 e at most, in perchlorates, where our DFT code's match a calculation with all the electrons."}, "notes": ["Sites are numbered by element in the order of the structure's list, and are given only where an element's atoms differ by 0.05 e or more.", "A Bader charge is not an oxidation state: in a salt it's usually smaller, and in an alloy it also counts how the atoms share the space.", "Our own script averages the atoms' charges, and gives any maximum of the density on a bond between two like atoms of a non-metal or metalloid to those atoms.", "The remaining notes are on the crystal's structure and ground state.", "r²SCAN puts the magnetic metals Cr, Fe and Co too low in energy beside many of their compounds, so one that has been made can seem unstable, most of all where that element is among its competing phases."], "caution": "The crystal's structure or ground state is in some doubt; see the notes after the results.", "structure": {"cell": {"a": 9.839, "c": 7.85}, "sites": [["K", "6c", 0.1452, 0.8548, 0], ["K", "6c", 0.4687, 0.5313, 0.3154], ["Cr", "2b", "1/3", "2/3", 0.7068], ["P", "2b", "1/3", "2/3", 0.9856], ["P", "6c", 0.2097, 0.7903, 0.6172]], "relaxed_in": "r²SCAN+rVV10", "starting_structure": "a guess, made by putting other elements into a known structure and scaling its cell"}, "values": {"mean_charges_e": {"K": 0.75, "Cr": 0.95, "P": -1.36}, "charges_of_unlike_sites_e": {"P1": -1.31, "P2": -1.38}, "mean_basin_volumes_Å3": {"K": 23.1, "Cr": 11.8, "P": 42.1}}, "ground_state": {"method": "r²SCAN+rVV10", "program": "our DFT code", "energy_above_hull_meV_per_atom": 26, "magnetic_order": "none"}, "notes_on_the_results": {"notes": ["The basins leave out 3% of the cell, where the density is under 0.001 electrons per bohr³.", "The remaining notes are on the crystal's structure and ground state.", "At its size, the gap in r²SCAN+rVV10 is typically 20 to 40% too narrow, by our tests, and can be under half the real one."]}, "run_times": {"this_property": ["Our DFT code, r²SCAN+rVV10 single point with Bader charges (22 atoms, 80 k-points): 37 s on 16 vCPUs (Intel Xeon)."]}}